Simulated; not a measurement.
{"formula": "C8H16Br4S4Sn", "space_group": "Cmcm", "property": "effective masses", "method": {"name": "r²SCAN+rVV10 without spin–orbit coupling or phonons, as the bare bands' conductivity masses, averaged over each edge's carriers at 300 K", "program": "The DFT code and BoltzTraP2 26.3.1", "known_error": "We have no test on bands as narrow as its holes', whose masses depend strongly on the functional, and whose real carriers often hop as small polarons, while in our tests the electrons' masses of 12 semiconductors were 8% off HSE06's."}, "notes": ["A carrier's mass is the harmonic mean over directions.", "The distance to the next band is the least at one k-point, among the states within 0.1 eV of the edge.", "Coordinates of k are in the reciprocal axes of the conventional cell.", "The remaining notes are on the crystal's structure and ground state.", "The gap in r²SCAN+rVV10 is typically 20 to 30% too narrow, by our tests."], "caution": "Some of these results are doubtful; see the notes after them.", "values": {"electron_mass_mₑ": 1.3, "electron_masses_by_direction_mₑ": {"along c": 1.1, "along b": 1.4, "along a": 1.6}, "electron_density_of_states_mass_mₑ": 1.2, "effective_density_of_conduction_states_at_300_K_per_cm3": 3.3e+19, "conduction_bottom_at": "Γ", "distance_to_the_next_conduction_band_eV": 0.0, "hole_mass_mₑ": 6.5, "hole_masses_by_direction_mₑ": {"along b": 4.6, "along c": 6.5, "along a": 11}, "hole_density_of_states_mass_mₑ": 8.0, "effective_density_of_valence_states_at_300_K_per_cm3": 5.7e+20, "valence_top_at": "zone-boundary point k = (1, 0, 0)", "distance_to_the_next_valence_band_eV": 0.0}, "structure": {"cell": {"a": 10.409, "b": 8.248, "c": 19.644}, "sites": [["Sn", "4c", 0, 0.1783, 0.25], ["C", "16h", 0.134, 0.4029, 0.1046], ["C", "16h", 0.1769, 0.4467, 0.566], ["H", "16h", 0.0982, 0.3798, 0.5425], ["H", "16h", 0.1055, 0.3036, 0.0711], ["H", "16h", 0.2125, 0.3623, 0.1371], ["H", "16h", 0.2248, 0.3642, 0.6009], ["S", "8e", 0.2085, 0, 0], ["S", "8f", 0, 0.4414, 0.162], ["Br", "8f", 0, 0.017, 0.648], ["Br", "8g", 0.2484, 0.1958, 0.25]], "relaxed_in": "r²SCAN+rVV10", "starting_structure": "a measured one from the Crystallography Open Database"}, "ground_state": {"method": "r²SCAN+rVV10", "program": "dft", "energy_above_hull_meV_per_atom": 46, "magnetic_order": "none"}, "notes_on_the_results": {"notes": ["HSE06 puts the valence top near k = (0.5, 0, 0), so the holes' masses may differ from these.", "The interpolation failed our checks on a uniform k-mesh of 96 points, so these masses are from one of 216, with any finer points near the band edges.", "A check of the slopes at some points suggests that the interpolation makes the holes about 9% too light."]}, "run_times": {"this_property": ["r²SCAN+rVV10 single point with band energies, 13 runs (66 atoms, 16 k-points): from 10 s (bands at 1 k-point) to 2.5 min (bands at 730 k-points) on 16 vCPUs (AMD EPYC), summing to 17 min.", "BoltzTraP2, band interpolation and Boltzmann transport (66 atoms, 6 bands, 412 irreducible k-points): 6 s on 4 vCPUs (AMD EPYC).", "BoltzTraP2, band interpolation and Boltzmann transport (66 atoms, 6 bands, 1,626 irreducible k-points): 45 s on 32 vCPUs (Intel Xeon).", "Together these used 5.0 vCPU-hours."]}}